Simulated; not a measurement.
{"material": "amorphous Si₇₁Al₂₉ oxynitride with 33% N", "family": "silicate glasses and oxynitrides", "design": {"base": "Si", "second": "Al", "second_percent": 29, "third": null, "third_percent": 0, "fourth": null, "fourth_percent": 0, "nitrogen": 33}, "nominal_atomic_percent": {"Al": 11.19, "N": 20.27, "O": 41.15, "Si": 27.39}, "method": "One cell of this glass, which learned potentials quenched from the melt and DFT then relaxed. One cell's values scatter about the glass's. Springs kept the hot anions from pairing. So fast a quench leaves more disorder than a real glass has, and the composition may really crystallise or unmix. VASP then calculated the cells in r²SCAN+rVV10 at one k-point, without spin. A cell counts as relaxed if no force is over 0.15 eV/Å. A learned potential proposes how the ions follow a strain or a field, and directions in which it slides are pinned. That can leave one cell's modulus a fifth too high. The moduli are Voigt's averages, an upper bound. Neighbours are counted within 1.32 times the cation's usual distance to its three nearest anions, and their means are over the cations. The mean bond length averages each kind of bond's median. The formation energy is from the elements' crystals and molecules, whose runs had their own cutoff and k-meshes, with no correction. The electrons' responses are plain r²SCAN's. The spectrum is of independent electrons on a finer mesh, with the empty bands raised by HSE06's shift. Tauc's line is fitted where α is 30,000 to 200,000 per cm, and no gap is given where it ends well below the cells' lowest transitions. The index is at 633 nm, from ε∞ in a finite field, with that spectrum's dispersion.", "check_against_measurements": {"summary": "Against measurements on dense films and bulk glasses of oxides and oxynitrides, this method's mean error, and its root-mean-square error in a change, were: density 1% low and 5% (45 cases); Young's modulus 18% low and 21% (29 cases); index 1% high and 3% (34 cases); dielectric constant κ 3% low and 37% (76 cases); Tauc gap 13% low and 23% (31 cases, and 1 with no value). Over amorphous materials of all sorts, they were 1% high and 2% for 50 bond lengths, and 1% high and 13% for 53 coordination numbers. No formation energy or thermal conductivity was compared.", "properties": {"density": {"bar": "met", "least_change_taken_as_resolved": "12%"}, "Young's modulus": {"bar": "missed, with an error in a change of 21% (23% among films), against a bar of 11% and 64% for predicting no change", "least_change_taken_as_resolved": "26%"}, "refractive index": {"bar": "missed, with an error in a change of 4.1% among films, against a bar of 3.5% and 19% for predicting no change", "least_change_taken_as_resolved": "7%"}, "dielectric constant κ": {"bar": "missed, with an error in a change of 37% (45% among films), against a bar of 15% and 90% for predicting no change", "least_change_taken_as_resolved": "57%"}, "Tauc gap": {"bar": "missed, with an error in a change of 23%, against a bar of 9% and 39% for predicting no change", "least_change_taken_as_resolved": "26%"}, "mean bond length": {"bar": "missed, with an error in a change of 2.7% among films, against a bar of 2% and 22% for predicting no change", "least_change_taken_as_resolved": "4%"}, "mean coordination number": {"bar": "missed, with an error in a change of 13% (15% among films), against a bar of 10% and 69% for predicting no change", "least_change_taken_as_resolved": "17%"}}}, "atoms_in_the_cell": {"Al": 12, "N": 20, "O": 42, "Si": 27}, "density_g_per_cm3": 2.853, "youngs_modulus_gpa": 153.606, "mean_coordination": 4.103, "mean_bond_length_angstrom": 1.722, "formation_energy_ev_per_atom": -2.333, "bulk_modulus_gpa": 102.613, "shear_modulus_gpa": 61.417, "failures": [], "structure_from_the_learned_potential": {"cubic_cell_side_angstrom": 10.592, "positions_angstrom": {"Al": [[2.515, 1.072, 7.208], [4.105, 0.815, 3.128], [2.413, 7.042, 9.991], [4.115, 9.396, 8.799], [9.232, 7.925, 6.485], [10.581, 6.052, 10.354], [3.978, 2.841, 4.7], [4.415, 3.461, 1.202], [4.672, 1.98, 9.027], [1.083, 2.209, 3.904], [7.157, 1.679, 3.981], [0.07, 2.707, 6.348]], "N": [[5.616, 8.504, 9.342], [0.4, 7.825, 7.277], [8.425, 0.477, 3.482], [2.308, 8.843, 9.397], [8.051, 7.484, 7.925], [7.676, 5.984, 2.795], [10.516, 10.187, 9.065], [9.099, 9.782, 5.951], [4.509, 1.67, 1.568], [1.813, 10.002, 6.77], [1.014, 1.977, 7.775], [6.397, 5.81, 9.618], [5.984, 2.422, 7.74], [5.993, 1.024, 9.857], [9.104, 5.282, 9.575], [9.12, 6.447, 5.24], [9.402, 9.718, 1.278], [5.31, 1.469, 4.356], [4.029, 6.331, 10.096], [7.543, 4.934, 7.212]], "O": [[3.105, 4.475, 1.753], [8.015, 9.461, 9.702], [4.408, 3.561, 9.914], [1.983, 5.841, 6.286], [0.026, 1.326, 5.047], [2.752, 1.782, 3.813], [2.945, 8.153, 4.778], [10.3, 5.098, 7.173], [3.375, 7.204, 2.34], [0.104, 4.419, 0.616], [3.81, 1.967, 6.315], [3.971, 10.049, 0.282], [1.523, 6.48, 0.855], [3.575, 4.486, 4.648], [0.2, 9.761, 3.675], [7.443, 3.296, 3.504], [10.023, 2.333, 9.96], [1.206, 3.564, 5.133], [9.174, 3.433, 5.775], [1.353, 6.005, 8.977], [10.175, 7.78, 10.236], [4.014, 9.701, 3.065], [0.244, 2.523, 2.468], [5.881, 4.316, 1.591], [10.161, 7.475, 2.717], [6.563, 10.43, 1.573], [1.667, 5.748, 3.553], [7.687, 3.098, 9.642], [4.793, 4.834, 7.703], [1.713, 0.903, 10.346], [6.757, 9.801, 7.351], [7.226, 1.241, 5.807], [1.465, 9.33, 1.42], [5.96, 7.479, 1.25], [4.049, 8.596, 7.167], [9.944, 4.888, 3.204], [8.566, 3.692, 1.326], [3.705, 0.612, 8.458], [5.73, 3.504, 5.604], [7.639, 8.571, 2.984], [8.359, 1.084, 8.05], [5.432, 7.513, 3.808]], "Si": [[0.049, 8.992, 2.236], [6.631, 7.336, 2.705], [7.967, 0.118, 6.783], [8.949, 4.977, 6.196], [2.839, 8.819, 6.203], [7.161, 1.786, 8.917], [5.538, 7.147, 10.324], [1.001, 9.198, 8.131], [9.103, 3.709, 10.204], [7.086, 8.731, 8.571], [2.094, 4.981, 4.911], [5.616, 1.845, 6.067], [2.449, 5.89, 2.11], [7.814, 5.919, 8.646], [6.104, 4.099, 7.069], [5.34, 0.487, 0.702], [7.983, 9.99, 2.243], [9.245, 6.337, 3.524], [9.693, 0.005, 4.546], [7.27, 4.357, 2.338], [10.122, 3.85, 2.012], [9.529, 9.256, 10.204], [2.287, 10.009, 0.166], [0.863, 6.204, 7.418], [4.857, 5.09, 9.312], [0.458, 1.286, 9.264], [3.978, 8.167, 3.472]]}}, "structure_relaxed_by_dft": {"cubic_cell_side_angstrom": 10.579, "positions_angstrom": {"Al": [[2.508, 1.077, 7.197], [4.102, 0.817, 3.118], [2.405, 7.029, 9.988], [4.113, 9.396, 8.797], [9.212, 7.915, 6.476], [10.568, 6.047, 10.344], [3.977, 2.849, 4.69], [4.397, 3.456, 1.2], [4.665, 1.978, 9.017], [1.084, 2.201, 3.906], [7.149, 1.671, 3.973], [0.069, 2.719, 6.357]], "N": [[5.606, 8.494, 9.335], [0.381, 7.806, 7.273], [8.429, 0.486, 3.484], [2.301, 8.827, 9.384], [8.029, 7.479, 7.91], [7.673, 5.976, 2.781], [10.503, 10.178, 9.053], [9.086, 9.766, 5.945], [4.499, 1.669, 1.552], [1.805, 9.987, 6.763], [1.014, 1.986, 7.776], [6.388, 5.811, 9.598], [5.973, 2.426, 7.724], [5.991, 1.01, 9.83], [9.097, 5.278, 9.553], [9.111, 6.436, 5.231], [9.402, 9.711, 1.279], [5.303, 1.469, 4.343], [4.023, 6.319, 10.098], [7.528, 4.934, 7.192]], "O": [[3.083, 4.456, 1.763], [8.007, 9.443, 9.694], [4.404, 3.552, 9.901], [1.989, 5.837, 6.292], [0.036, 1.323, 5.057], [2.753, 1.789, 3.802], [2.954, 8.142, 4.769], [10.29, 5.071, 7.154], [3.379, 7.187, 2.333], [0.095, 4.411, 0.613], [3.807, 1.952, 6.299], [3.97, 10.031, 0.267], [1.512, 6.465, 0.864], [3.58, 4.497, 4.644], [0.206, 9.743, 3.678], [7.42, 3.288, 3.495], [10.002, 2.318, 9.97], [1.214, 3.558, 5.136], [9.153, 3.415, 5.757], [1.349, 5.994, 8.971], [10.174, 7.772, 10.229], [4.028, 9.688, 3.049], [0.239, 2.505, 2.469], [5.862, 4.32, 1.58], [10.158, 7.457, 2.712], [6.566, 10.434, 1.579], [1.656, 5.753, 3.562], [7.678, 3.105, 9.62], [4.778, 4.834, 7.694], [1.704, 0.895, 10.343], [6.738, 9.801, 7.35], [7.207, 1.231, 5.796], [1.478, 9.306, 1.429], [5.957, 7.481, 1.252], [4.059, 8.608, 7.154], [9.932, 4.869, 3.204], [8.548, 3.687, 1.324], [3.7, 0.612, 8.447], [5.713, 3.509, 5.587], [7.644, 8.565, 2.987], [8.355, 1.092, 8.033], [5.435, 7.498, 3.814]], "Si": [[0.056, 8.976, 2.238], [6.632, 7.33, 2.705], [7.954, 0.116, 6.772], [8.932, 4.963, 6.175], [2.845, 8.819, 6.19], [7.152, 1.788, 8.901], [5.531, 7.14, 10.315], [0.988, 9.179, 8.117], [9.096, 3.708, 10.19], [7.069, 8.723, 8.562], [2.095, 4.98, 4.917], [5.606, 1.845, 6.049], [2.441, 5.881, 2.118], [7.805, 5.916, 8.628], [6.087, 4.105, 7.051], [5.34, 0.489, 0.695], [7.985, 9.988, 2.246], [9.239, 6.326, 3.521], [9.69, 0.006, 4.55], [7.253, 4.353, 2.331], [10.108, 3.834, 2.011], [9.524, 9.248, 10.194], [2.285, 9.99, 0.168], [0.854, 6.194, 7.413], [4.85, 5.085, 9.307], [0.456, 1.288, 9.254], [3.984, 8.154, 3.466]]}}, "run_times": ["melt and quench on the learned potential PET-MAD-S 1.6 (with VASP's single points, to correct its pressure), 6 runs (101 to 104 atoms): 3,322 to 8,966 s each on 4 vCPUs (AMD EPYC, Intel Xeon).", "r²SCAN+rVV10 relaxation in VASP, 6 runs (101 to 104 atoms): 196 to 441 s each on 16 vCPUs (AMD EPYC, Intel Xeon).", "r²SCAN response to a field in VASP, 4 runs (101 to 104 atoms): 589 to 902 s each on 16 vCPUs (AMD EPYC, Intel Xeon).", "r²SCAN+rVV10 force constants in VASP, 4 runs (101 to 104 atoms): 328 to 601 s each on 16 vCPUs (AMD EPYC, Intel Xeon).", "r²SCAN+rVV10 elastic constants in VASP, 6 runs (101 to 104 atoms): 747 to 1,146 s each on 16 vCPUs (AMD EPYC, Intel Xeon).", "HSE06 levels in VASP, 4 runs (101 to 104 atoms): 126 to 153 s each on 16 vCPUs (AMD EPYC, Intel Xeon).", "r²SCAN optical spectrum in VASP, 4 runs (101 to 104 atoms): 274 to 703 s each on 16 vCPUs (AMD EPYC, Intel Xeon)."]}